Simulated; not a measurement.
{"formula": "BaPd2Sb2", "space_group": "P2_1/m", "property": "optical response and colour of a metal", "method": {"name": "r²SCAN+rVV10", "program": "dft", "known_error": "In our tests on 21 metals, its reflectance near 633 nm missed the measured one by 4 percentage points in the median, but by 19 to 28 in copper, TiN and AuAl₂, and in an earlier test by 38 in VN."}, "notes": ["The spectrum is that of independent particles, without local fields or spin–orbit coupling. The free electrons' damping isn't calculated, but taken as 0.1 eV. The transitions between bands are smeared by 0.1 eV, and their lifetimes, which would smooth peaks and dips, are left out.", "A reflectance is a flat surface's at normal incidence, and the colour is that of its mirror reflection in daylight. They and ε are means over polarisations. The film is free-standing and has that mean ε, and the sunlight is AM1.5G. The sphere is far smaller than the wavelength, and a value for a range is a mean over photon energy. The dip is the lowest clear local minimum from 390 to 750 nm, and its place is only rough.", "The lowest plasmon is taken as the first energy at which ε₁ rises through zero with an ε₂ under 2, or under 5 if that zero is sharp. The strongest peak of energy loss can lie far higher. Over 8 eV ε₁ often grazes zero, so the plasmon can be many eV wide, and another zero could have counted. Its energy hasn't been tested against measurement."], "values": {"unscreened_plasma_energy_of_free_electrons_eV": 4.0, "least_unscreened_plasma_energy_over_polarisations_eV": 1.88, "polarisation_of_plasmon_and_onset": "in the direction in which the crystal conducts best", "lowest_plasmon_eV": 12.06, "interband_onset_eV": null, "reflectance_percent": {"450 nm": 26, "550 nm": 44, "633 nm": 55, "650 nm": 55}, "permittivity_at_633_nm": {"ε1": -4.8, "ε2": 8.9}, "dip_in_reflectance": {"wavelength_nm": 480, "reflectance_percent": 24}, "interband_ε2": {"0.5 eV": 64, "0.75 eV": 35, "1 eV": 28, "1.25 eV": 20, "1.5 eV": 11, "2 eV": 8.2, "3 eV": 8.0, "5 eV": 7.7}, "plasmonic_quality_−ε1/ε2_at_633_nm": 0.54, "colour_CIELAB": {"L*": 72, "a*": 9, "b*": 22, "C*": 24}, "sunlight_absorbed_by_an_opaque_piece_percent": 42, "daylight_through_a_10_nm_film_percent": 55, "width_of_hyperbolic_range_eV": 0.0, "absorption_of_a_small_sphere_in_water_um2_per_um3": {"400 to 700 nm": 27, "700 to 1350 nm": 7.6}, "mean_interband_ε2_from_800_to_2500_nm": 29}, "structure": {"cell": {"a": 4.761, "b": 4.737, "c": 10.713, "beta": 90.79}, "sites": [["Ba", "2e", 0.246, 0.25, 0.2446], ["Pd", "2e", 0.249, 0.25, 0.6234], ["Pd", "2e", 0.781, 0.25, 0.0003], ["Sb", "2e", 0.2683, 0.25, 0.8773], ["Sb", "2e", 0.7471, 0.25, 0.4998]], "relaxed_in": "r²SCAN+rVV10", "starting_structure": "a calculated one from the Alexandria database"}, "ground_state": {"method": "r²SCAN+rVV10", "program": "dft", "energy_above_hull_meV_per_atom": 0, "magnetic_order": "none"}, "notes_on_the_results": {"notes": ["The free electrons' plasma energy is 4.00 eV (4.7 along b, 4.7 along a and 1.9 along c). The plasmon is given for light polarised in the direction in which the crystal conducts best. That polarisation's ε₁ first rises through zero at 2.44 eV, but with an ε₂ of 5.3 that is too damped to count as a plasmon. The lowest zero that is sharp, or has little loss, is the plasmon at 12.06 eV.", "Up to 8 eV, the mean ε₂ of the transitions between bands has a local peak of 8.8 at 3.2 eV. For light polarised in the direction in which the crystal conducts best, the ε₂ of the transitions between bands is already over 1 at 0.3 eV, the lowest energy that is looked at, so no onset is given. A clear window, in which it stays under 1 just above the plasmon, is looked for only where the plasmon lies under 5 eV.", "Between 0.5 and 5 eV, a small sphere of it in water absorbs with its most prominent peak at 2.27 eV, where its cross-section for each volume is 43 μm² per μm³ and ε is −1.4 + 4.2i for the polarisation that absorbs most. The sphere's plasmon needs ε₁ near −3.5 and a small ε₂.", "From 6.43 eV to 7.13 eV, ε₁ is negative for one polarisation and positive for another, and that is the widest of several such stretches. But to count as hyperbolic it has to be larger in size than ε₂ in both, and no such range is 0.05 eV wide. Within that stretch it comes nearest at 6.96 eV, where ε is −0.45 + 5.8i along b and 0.44 + 5.6i at 6° from c."]}, "run_times": {"this_property": ["r²SCAN+rVV10 single point with independent-particle optics (10 atoms, 252 k-points, 126-point k-mesh for the optics, 176 bands, k·p interpolation between the k-points): 80 s on 16 vCPUs (Intel Xeon)."]}}